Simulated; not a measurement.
{"formula": "CaCu2F6", "space_group": "C2/m", "property": "orbital make-up of the electronic states", "method": {"name": "r²SCAN+U (U = 3 eV on Cu), with Löwdin's projections of the states", "program": "our DFT code", "known_error": "In our tests on eleven compounds of Cr to Ni, VASP's U, which acts on other orbitals than our DFT code's, gave the d states 1 to 9 points more of the valence edge, in one made the lowest empty state another band's, and moved the d states' centre up by up to 0.4 eV and the anion's p down by up to 0.6 in the five where those were compared, while another choice of orbitals often changes a share by 10 to 60% of itself."}, "notes": ["Our DFT code projects the states on free atoms' orbitals, made orthogonal by Löwdin's method, and our own script averages over energy, so counts and shares are approximate.", "A shell's centre is the mean energy of the middle 80% of its filled states, over all its element's atoms, and its marks are the means around their 10% and 90% points. Its count includes its share of the bonds, so a formally empty shell has one too.", "What a shell has below the lowest energy that is counted, as in the 2s bands of N, O and F, is left out, so its count can be short.", "Energies are from the valence-band top, and states are counted down to −12 eV. A shell may have gaps between its marks, so its centre is a mean and needn't be a level. Weight in a distant band can pull a mark far out, and the centre too.", "The U lowers the filled states of the shell that it acts on and raises the empty ones, so these figures depend on its size.", "The shares of the highest filled and the lowest empty state are means over any states that are degenerate with them. Those within 0.3 eV can differ, since a flatter band nearby can outweigh that state.", "The rest of the states lies in shells that aren't named, such as most elements' outer s, or in no orbital, as between the atoms. Most metals' empty p shells aren't projected on, so their neighbours' counts and shares take in part of that weight.", "The empty d shell of Ca is projected on for the shares, and not for the counts.", "The d shell of Ca is wide enough to take in part of the neighbours' states, so its weight in the filled states can be too high.", "The remaining notes are on the crystal's structure and ground state.", "In our tests on five chlorides and bromides, the gap in r²SCAN with a U was up to 1.5 eV too narrow. We have tested no fluoride, whose gap may be several eV too narrow.", "r²SCAN+U can choose the wrong magnetic order, or give one to a crystal that really has none."], "caution": "The crystal's structure or ground state is in some doubt; see the notes after the results.", "structure": {"cell": {"a": 10.571, "b": 3.838, "c": 7.166, "beta": 123.88}, "sites": [["Ca", "2a", 0, 0, 0], ["Cu", "4i", 0.1744, 0, 0.6072], ["F", "4i", 0.0037, 0, 0.6883], ["F", "4i", 0.2895, 0, 0.3939], ["F", "4i", 0.3513, 0, 0.9003]], "relaxed_in": "r²SCAN+U (U = 3 eV on Cu)", "starting_structure": "a calculated one from the Alexandria database"}, "values": {"filled_shells": {"Cu 3d": {"electrons_per_atom": 9.1, "centre_eV": -2.63, "lower_mark_eV": -5.0, "upper_mark_eV": -0.7}, "F 2p": {"electrons_per_atom": 5.8, "centre_eV": -2.8, "lower_mark_eV": -4.8, "upper_mark_eV": -1.2}}, "shares_within_0.3_eV_of_the_valence_band_top_percent": {"Cu 3d": 56, "F 2p": 41, "the rest": 2}, "shares_within_0.3_eV_of_the_conduction_band_bottom_percent": {"Cu 3d": 78, "F 2p": 18, "Ca 3d": 1, "the rest": 4}, "shares_of_the_highest_filled_state_percent": {"Cu 3d": 55, "F 2p": 43, "the rest": 2}, "shares_of_the_lowest_empty_state_percent": {"Cu 3d": 77, "F 2p": 16, "Ca 3d": 1, "the rest": 5}}, "ground_state": {"method": "r²SCAN+U", "program": "our DFT code", "energy_above_hull_meV_per_atom": 44, "magnetic_order": "antiferromagnetic"}, "notes_on_the_results": {"notes": ["The remaining notes are on the crystal's structure and ground state.", "The electrons with a U may settle in several states, and this is the lowest that a search found in this cell."]}, "run_times": {"this_property": ["Our DFT code, r²SCAN+U single point with density of states, 2 runs (18 atoms, 100 k-points, 880-point k-mesh for the density of states, spin-polarised): 71 to 74 s each on 16 vCPUs (AMD EPYC).", "Of these, the runs added for the analysis of the shells (methods run: r²SCAN+U) used 19 vCPU-minutes.", "Of these, the runs added for the analysis of the band edges (methods run: r²SCAN+U) used 20 vCPU-minutes.", "A calculation may also rest on runs that weren't added for it."]}}